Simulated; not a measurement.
{"formula": "CrCo3Ni2", "space_group": "C2/m", "property": "orbital make-up of the electronic states", "method": {"name": "r²SCAN, with Löwdin's projections of the states", "program": "our DFT code", "known_error": "In our tests on 61 crystals, our DFT code and VASP agreed within 0.05 eV on a centre and 1 point on a share nine times in ten, but another choice of orbitals often changes a share by 10 to 60% of itself, and typically moves a centre by 0.1 eV, or by 0.3 for an early metal's d and 0.7 for a metal's p."}, "notes": ["Our DFT code projects the states on free atoms' orbitals, made orthogonal by Löwdin's method, and our own script averages over energy, so counts and shares are approximate.", "A shell's centre is the mean energy of the middle 80% of its filled states, over all its element's atoms, and its marks are the means around their 10% and 90% points. Its count includes its share of the bonds, so a formally empty shell has one too.", "Energies are from the Fermi level, and states are counted down to −12 eV, or −17 for Cr 3d. A shell may have gaps between its marks, so its centre is a mean and needn't be a level. Weight in a distant band can pull a mark far out, and the centre too.", "Densities of states are of both spins, and are converged to about 5%, except beside narrow peaks and in dips. Those at the Fermi level are averaged over about 0.1 eV, so beside a steep edge they take in its tail.", "The rest of the states lies in shells that aren't named, such as most elements' outer s, or in no orbital, as between the atoms. Most metals' empty p shells aren't projected on, so their neighbours' counts and shares take in part of that weight.", "The remaining notes are on the crystal's structure and ground state.", "r²SCAN puts the magnetic metals Cr, Fe and Co too low in energy beside many of their compounds, so one that has been made can seem unstable, most of all where that element is among its competing phases.", "r²SCAN can give a metal moments that are too large, or that the real one lacks, and can choose the wrong order."], "values": {"filled_shells": {"Cr 3d": {"electrons_per_atom": 5.0, "centre_eV": -2.86, "lower_mark_eV": -4.9, "upper_mark_eV": -0.7}, "Co 3d": {"electrons_per_atom": 7.8, "centre_eV": -2.9, "lower_mark_eV": -4.8, "upper_mark_eV": -0.9}, "Ni 3d": {"electrons_per_atom": 8.8, "centre_eV": -2.39, "lower_mark_eV": -4.3, "upper_mark_eV": -1.0}}, "states_at_the_fermi_level_per_eV_per_atom": 0.72, "mean_states_per_eV_per_atom_in_ranges_from_the_fermi_level": {"−1.5 to 0 eV": 1.22, "−0.3 to 0 eV": 0.67, "0 to 0.3 eV": 0.88, "0 to 1.5 eV": 1.11}, "shares_at_the_fermi_level_percent": {"Co 3d": 56, "Ni 3d": 21, "Cr 3d": 14, "the rest": 10}, "states_at_the_fermi_level_per_eV_per_atom_of_its_element": {"Cr 3d": 0.59, "Co 3d": 0.8, "Ni 3d": 0.45}}, "structure": {"cell": {"a": 8.78, "b": 4.913, "c": 7.369, "beta": 123.71}, "sites": [["Cr", "4i", 0.2463, 0, 0.6623], ["Co", "4g", 0, 0.2456, 0], ["Co", "8j", -0.0021, 0.2524, 0.3287], ["Ni", "4i", 0.2491, 0, 0.9998], ["Ni", "4i", 0.2521, 0, 0.3335]], "relaxed_in": "r²SCAN", "starting_structure": "a calculated one from the Alexandria database"}, "ground_state": {"method": "r²SCAN", "program": "our DFT code", "energy_above_hull_meV_per_atom": 111, "magnetic_order": "ferrimagnetic"}, "notes_on_the_results": {"notes": ["Within 1.5 eV of the Fermi level the density of states, per eV and atom and averaged over about 0.1 eV, is highest (2.12) at −1.40 eV. Within 1.5 eV of the Fermi level it is lowest (0.64) at −0.10 eV."]}, "run_times": {"this_property": ["Our DFT code, r²SCAN single point with density of states (12 atoms, 9×9×9 k-mesh, 16×16×16 k-mesh for the density of states, spin-polarised): 6.3 min on 16 vCPUs (Intel Xeon)."]}}